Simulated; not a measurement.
{"formula": "K2As", "space_group": "R-3m", "property": "band gap", "method": {"name": "HSE06, without phonons or spin–orbit coupling, but for the values that name the coupling", "program": "dft", "known_error": "In our tests on 27 semiconductors to which it gave under 1 eV, HSE06 missed the measured gap by 0.2 eV on average."}, "notes": ["In our tests on 16 gaps under 4 eV, HSE06 with the coupling was 0.2 eV narrower than measured on average, and it can be 1 eV narrower in an ionic crystal.", "Coordinates of k are in the reciprocal axes of the conventional cell."], "structure": {"cell": {"a": 5.578, "c": 21.969}, "sites": [["K", "6c", 0, 0, 0.1416], ["K", "6c", 0, 0, 0.2963], ["As", "6c", 0, 0, 0.4415]], "relaxed_in": "r²SCAN+rVV10", "starting_structure": "a calculated one from the Alexandria database"}, "values": {"band_gap_eV": 0.53, "gap_type": "indirect", "valence_top_at": "Γ", "conduction_bottom_at": "zone-boundary point k = (0, 0, 1.5)", "least_direct_gap_eV": 0.67, "least_direct_gap_at": "zone-boundary point k = (0, 0, 1.5)", "band_gap_with_spin_orbit_eV": 0.46}, "ground_state": {"method": "r²SCAN+rVV10", "program": "dft", "energy_above_hull_meV_per_atom": 21, "band_gap_eV": 0.22, "magnetic_order": "none"}, "notes_on_the_results": {"notes": ["The gap with spin–orbit coupling is HSE06's, less the 0.07 eV that the coupling takes from the gap in r²SCAN on this structure."]}, "run_times": {"this_property": ["HSE06 single point with band energies, 2 runs (6 atoms, 108 k-points): 20 s (bands at 2 k-points) and 35 s (bands at 3 k-points) on 16 vCPUs (Intel Xeon).", "r²SCAN single point, 2 runs (6 atoms): 6 s (4×4×4 k-mesh) and 7 s (196 k-points) on 4 vCPUs (Intel Xeon).", "r²SCAN single point with band energies, 2 runs (6 atoms, 196 k-points): 8 s (bands at 18 k-points) and 21 s (bands at 90 k-points) on 4 vCPUs (Intel Xeon).", "r²SCAN+SOC single point with band energies (6 atoms, 108 k-points, with a search for the band edges over many further k-points): 9 s on 16 vCPUs (Intel Xeon).", "Together these used 20 vCPU-minutes.", "Of these, the runs added for a study of the band edges with spin–orbit coupling (methods run: r²SCAN, r²SCAN+SOC) used 5.2 vCPU-minutes.", "A calculation may also rest on runs that weren't added for it."]}}